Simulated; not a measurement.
{"formula": "V3Ga", "space_group": "Cmcm", "property": "altermagnetism and spin splitting", "method": {"name": "r²SCAN", "program": "dft", "known_error": "Its classing of a given order agreed with a second analysis for all 137 antiferromagnets in our tests, so it is as sure as the calculated order and structure."}, "notes": ["The remaining notes are on the crystal's structure and ground state.", "r²SCAN can give a metal moments that are too large, or that the real one lacks, and can choose the wrong order."], "caution": "The crystal's structure or ground state is in some doubt; see the notes after the results.", "values": {"is_altermagnet": false, "largest_spin_moment_within_a_sphere_μB": 0.78, "best_other_order_less_best_altermagnet_meV_per_magnetic_atom": -12}, "structure": {"cell": {"a": 5.756, "b": 8.804, "c": 4.288}, "sites": [["V", "4c", 0, 0.1321, 0.25], ["V", "8g", 0.2479, 0.3929, 0.25], ["Ga", "4c", 0, 0.6533, 0.25]], "relaxed_in": "r²SCAN", "starting_structure": "a calculated one from the Open Quantum Materials Database"}, "ground_state": {"method": "r²SCAN", "program": "dft", "energy_above_hull_meV_per_atom": 29, "magnetic_order": "antiferromagnetic"}, "notes_on_the_results": {"notes": ["In the calculated order, spins are opposed in 1/3 of the V2–V2 pairs at 2.85 Å and in all at 2.90 Å. An element's sites are numbered as they come in the structure. The real crystal's pattern can be another.", "It isn't an altermagnet, since an inversion takes one spin's atoms to the other's, which makes the two spins' bands the same at every k-point. Of the orders that were searched, the best altermagnet lies 12 meV per magnetic atom higher. That compares the best order of each sort on the structure and k-points of the search's rougher runs, and so leaves out what each gains by relaxing.", "The remaining notes are on the crystal's structure and ground state.", "The crystal lies 29 meV per atom above another structure of this formula, one from our own calculations in space group Fm-3m."]}}